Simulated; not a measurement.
{"formula": "CsTaS3", "space_group": "Pnma", "property": "band gap", "method": {"name": "HSE06, without phonons or spin–orbit coupling, but for the values that name the coupling", "program": "dft", "known_error": "In our tests on 150 semiconductors to which it gave 1 to 4 eV, HSE06 missed the measured gap by 0.3 eV on average, and was up to about 1 eV too narrow in ionic ones."}, "notes": ["The change that spin–orbit coupling makes to the gap is from HSE06 made self-consistent with it."], "structure": {"cell": {"a": 6.167, "b": 7.209, "c": 12.965}, "sites": [["Cs", "4c", 0.1979, 0.25, 0.0754], ["Ta", "4c", 0.0369, 0.25, 0.7111], ["S", "4c", 0.1968, 0.25, 0.5586], ["S", "8d", 0.2402, 0.0224, 0.8033]], "relaxed_in": "r²SCAN+rVV10", "starting_structure": "a calculated one from the Alexandria database"}, "values": {"band_gap_eV": 1.95, "gap_type": "direct", "valence_top_at": "Γ", "conduction_bottom_at": "Γ", "least_direct_gap_eV": 1.95, "band_gap_with_spin_orbit_eV": 1.95, "least_direct_gap_with_spin_orbit_eV": 1.95}, "ground_state": {"method": "r²SCAN+rVV10", "program": "dft", "energy_above_hull_meV_per_atom": 0, "band_gap_eV": 1.4, "band_gap_with_spin_orbit_eV": 1.39, "magnetic_order": "none"}, "notes_on_the_results": {"notes": ["The remaining notes are on the crystal's structure and ground state.", "The crystal's relaxation began in space group P2_1/c with 20 atoms in the primitive cell, and ended within 0.03 Å of the higher symmetry of space group Pnma."]}, "run_times": {"this_property": ["HSE06 single point with band energies (20 atoms, 24 k-points, bands at 4 k-points): 39 s on 32 vCPUs (Intel Xeon).", "HSE06 single point (20 atoms, 8 k-points): 16 s on 16 vCPUs (Intel Xeon).", "HSE06+SOC single point (20 atoms, 8 k-points): 2.2 min on 16 vCPUs (Intel Xeon).", "Together these used 60 vCPU-minutes."]}}